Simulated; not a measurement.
{"material": "amorphous Sb₁₆Ge₁₄Se₅₃Te₁₇", "family": "selector and phase-change alloys", "design": {"base": "Se", "second": "Ge", "second_percent": 14, "third": "Te", "third_percent": 17, "fourth": "Sb", "fourth_percent": 16}, "nominal_atomic_percent": {"Ge": 14.0, "Sb": 16.0, "Se": 53.0, "Te": 17.0}, "method": "One cell of this glass, which learned potentials quenched from the melt and DFT then relaxed. One cell's values scatter about the glass's. The melts were cooled under a load, which was chosen to bring six trial glasses near their measured densities. So fast a quench leaves more disorder than a real glass has, and the composition may really crystallise or unmix. VASP then calculated the cells in r²SCAN+rVV10 at one k-point, without spin. A cell counts as relaxed if no force is over 0.15 eV/Å. A learned potential proposes how the ions follow a strain or a field, and directions in which it slides are pinned. That can leave one cell's modulus a fifth too high. The moduli are Voigt's averages, an upper bound. Neighbours are counted within 0.4 Å of the sum of their covalent radii but not across four-membered rings, and their means are over the atoms. The mean bond length averages each kind of bond's median. The formation energy is from the elements' crystals and molecules, whose runs had their own cutoff and k-meshes, with no correction. The electrons' responses are plain r²SCAN's. The spectrum is of independent electrons on a finer mesh, with the empty bands raised by HSE06's shift. Tauc's line is fitted where α is 100,000 to 400,000 per cm. The index is at 1550 nm, from that spectrum alone. The index leaves out the defects' absorption, below the Tauc gap or under 0.25 eV in r²SCAN. A nearly gapless cell's index can be a fifth from the others'.", "check_against_measurements": {"summary": "Against measurements on chalcogenide films and glasses, this method's mean error, and its root-mean-square error in a change, were: density 3% low and 4% (32 cases, and 1 with no value); Young's modulus 14% low and 20% (32 cases); index 7% high and 11% (18 cases); dielectric constant κ 4% high and 24% (8 cases, and 2 with no value); Tauc gap 22% low and 29% (27 cases). Over amorphous materials of all sorts, they were 1% high and 2% for 50 bond lengths, and 1% high and 13% for 53 coordination numbers. Between like materials the Tauc gap did no better than predicting no change. There were too few cases to judge dielectric constant κ. No formation energy or thermal conductivity was compared.", "properties": {"density": {"bar": "met", "least_change_taken_as_resolved": "10%"}, "Young's modulus": {"bar": "missed, with an error in a change of 20%, against a bar of 13% and 44% for predicting no change", "least_change_taken_as_resolved": "22%"}, "refractive index": {"bar": "missed, with an error in a change of 11%, against a bar of 3.5% and 22% for predicting no change", "least_change_taken_as_resolved": "13%"}, "mean bond length": {"bar": "missed, with an error in a change of 2.7% among films, against a bar of 2% and 22% for predicting no change", "least_change_taken_as_resolved": "4%"}, "mean coordination number": {"bar": "missed, with an error in a change of 13% (15% among films), against a bar of 10% and 69% for predicting no change", "least_change_taken_as_resolved": "17%"}}, "failed": {"Tauc gap, between like materials": "an error in a change of 29%, against a bar of 9% and 24% for predicting no change"}}, "atoms_in_the_cell": {"Ge": 14, "Sb": 16, "Se": 53, "Te": 17}, "density_g_per_cm3": 4.872, "youngs_modulus_gpa": 13.363, "mean_coordination": 2.52, "mean_bond_length_angstrom": 2.549, "formation_energy_ev_per_atom": -0.121, "static_dielectric_constant": 18.244, "refractive_index": 3.111, "tauc_gap_ev": 1.207, "bulk_modulus_gpa": 12.937, "shear_modulus_gpa": 5.032, "electronic_dielectric_constant": 9.424, "hse06_gap_between_levels_at_gamma_ev": 0.925, "failures": [], "structure_from_the_learned_potential": {"cubic_cell_side_angstrom": 14.561, "positions_angstrom": {"Ge": [[9.698, 11.962, 5.687], [9.833, 5.555, 10.003], [5.517, 7.4, 10.433], [0.728, 4.701, 3.499], [13.578, 6.608, 9.212], [13.027, 4.831, 6.242], [9.638, 11.201, 10.888], [9.001, 9.253, 3.526], [6.933, 5.928, 8.077], [2.751, 13.604, 3.481], [8.36, 0.61, 5.306], [14.216, 2.925, 9.235], [2.186, 8.534, 9.254], [3.489, 7.216, 2.951]], "Sb": [[3.041, 0.817, 9.367], [13.141, 8.4, 3.932], [2.496, 4.009, 12.247], [7.124, 13.513, 12.5], [3.46, 9.109, 5.863], [4.402, 1.128, 13.574], [12.744, 11.137, 8.128], [9.179, 6.32, 1.46], [5.9, 14.108, 2.958], [5.969, 2.583, 8.375], [11.538, 1.561, 5.511], [11.025, 1.263, 10.377], [1.543, 12.55, 6.979], [1.58, 9.114, 0.613], [8.884, 2.721, 13.602], [6.341, 3.928, 1.817]], "Se": [[3.732, 0.943, 2.443], [7.273, 5.437, 14.422], [9.304, 6.076, 7.745], [5.865, 4.49, 6.561], [6.605, 8.549, 12.184], [6.451, 5.203, 10.326], [3.933, 7.952, 0.743], [10.648, 7.536, 3.905], [1.844, 10.182, 12.789], [0.77, 4.52, 5.85], [0.233, 10.539, 6.146], [3.771, 3.285, 9.621], [11.823, 12.036, 10.713], [7.275, 1.634, 0.811], [4.579, 0.714, 7.249], [0.801, 5.036, 9.381], [6.064, 8.157, 8.254], [3.245, 7.396, 11.1], [4.653, 3.708, 13.622], [9.247, 3.284, 10.472], [7.731, 9.143, 5.559], [5.891, 1.016, 11.417], [12.634, 7.029, 7.084], [9.818, 11.468, 3.338], [13.979, 6.404, 2.423], [11.553, 13.005, 6.663], [14.445, 8.695, 9.966], [9.626, 9.864, 6.784], [13.381, 13.876, 1.439], [2.346, 12.052, 1.674], [7.629, 13.036, 6.1], [9.498, 9.076, 9.758], [1.532, 5.081, 14.5], [14.235, 13.176, 8.672], [6.434, 1.688, 4.544], [12.026, 5.955, 10.873], [8.754, 10.878, 13.097], [4.518, 12.707, 4.742], [2.405, 7.225, 7.322], [1.827, 8.64, 3.893], [12.25, 3.389, 8.002], [13.17, 9.974, 1.846], [9.428, 1.789, 7.033], [5.21, 7.663, 4.549], [0.982, 1.55, 7.873], [8.15, 4.888, 3.402], [2.625, 10.874, 9.278], [10.057, 0.368, 3.675], [0.85, 14.235, 4.749], [1.928, 1.482, 12.629], [3.093, 4.873, 3.116], [7.717, 8.54, 1.72], [13.357, 2.083, 11.281]], "Te": [[10.839, 10.705, 0.125], [12.258, 9.326, 12.79], [0.375, 6.995, 13.382], [13.182, 3.371, 0.299], [13.543, 13.018, 13.6], [11.355, 4.214, 4.433], [10.279, 0.312, 12.911], [4.826, 11.832, 0.888], [7.972, 12.944, 9.859], [4.871, 11.761, 12.365], [14.012, 12.117, 3.269], [12.237, 6.997, 14.356], [14.539, 2.386, 2.454], [1.596, 12.757, 12.811], [8.979, 7.595, 11.8], [5.207, 11.501, 9.403], [10.594, 3.228, 1.283]]}}, "structure_relaxed_by_dft": {"cubic_cell_side_angstrom": 14.7, "positions_angstrom": {"Ge": [[9.975, 12.026, 5.765], [9.88, 5.573, 9.966], [5.508, 7.46, 10.449], [0.736, 4.881, 3.626], [13.708, 6.637, 9.252], [13.147, 4.867, 6.331], [9.694, 11.179, 11.1], [9.083, 9.399, 3.578], [6.903, 5.978, 8.068], [3.039, 13.634, 3.418], [8.674, 0.541, 5.37], [14.292, 2.957, 9.349], [2.124, 8.58, 9.323], [3.465, 7.422, 3.064]], "Sb": [[3.004, 0.788, 9.422], [13.129, 8.637, 3.892], [2.482, 4.088, 12.421], [7.054, 13.521, 12.687], [3.467, 9.248, 5.974], [4.326, 1.076, 13.625], [12.779, 11.225, 8.377], [9.004, 6.727, 1.244], [6.217, 14.279, 3.023], [5.899, 2.595, 8.256], [11.845, 1.607, 5.53], [11.073, 1.381, 10.515], [1.575, 12.383, 7.473], [1.573, 9.371, 0.766], [9.044, 2.944, 13.788], [6.307, 4.145, 1.676]], "Se": [[4.015, 0.893, 2.48], [7.041, 5.731, 14.453], [9.301, 6.071, 7.724], [5.746, 4.615, 6.542], [6.629, 8.623, 12.172], [6.43, 5.244, 10.313], [3.867, 8.091, 0.824], [10.698, 7.624, 3.705], [1.747, 10.306, 13.005], [0.747, 4.466, 5.955], [0.189, 10.583, 6.402], [3.809, 3.236, 9.706], [11.819, 12.143, 10.903], [7.304, 1.853, 0.716], [4.473, 0.699, 7.235], [0.779, 5.05, 9.504], [6.127, 8.249, 8.292], [3.24, 7.502, 11.15], [4.707, 3.647, 13.67], [9.218, 3.354, 10.529], [7.92, 9.258, 5.666], [5.763, 0.788, 11.454], [12.84, 7.106, 7.104], [10.055, 11.562, 3.407], [14.064, 6.536, 2.604], [11.828, 13.077, 6.735], [14.551, 8.691, 10.105], [9.895, 9.897, 6.807], [13.655, 14.088, 1.429], [2.586, 12.146, 1.531], [7.9, 13.117, 6.151], [9.538, 9.12, 9.832], [1.512, 5.157, 14.647], [14.34, 13.164, 9.023], [6.732, 1.637, 4.668], [12.066, 5.983, 10.842], [8.844, 10.851, 13.283], [4.831, 12.748, 4.663], [2.434, 7.316, 7.386], [1.784, 8.801, 4.031], [12.335, 3.449, 8.104], [13.303, 10.125, 1.776], [9.742, 1.743, 7.077], [5.221, 7.863, 4.615], [0.866, 1.514, 8.013], [8.196, 5.183, 3.182], [2.705, 10.878, 9.482], [10.368, 0.352, 3.725], [1.099, 14.258, 4.593], [1.881, 1.55, 12.665], [3.098, 5.066, 3.283], [7.61, 8.901, 1.824], [13.372, 2.211, 11.426]], "Te": [[10.995, 10.583, 0.278], [12.15, 9.031, 13.03], [0.268, 7.103, 13.626], [13.372, 3.439, 0.309], [13.672, 12.995, 13.855], [11.472, 4.253, 4.524], [10.293, 0.492, 13.082], [5.072, 11.906, 0.815], [8.006, 12.952, 10.023], [4.962, 11.632, 12.435], [14.343, 12.421, 3.34], [12.27, 6.581, 14.422], [0.039, 2.567, 2.528], [1.532, 12.858, 12.872], [9.012, 7.563, 11.793], [5.499, 11.616, 9.474], [10.765, 3.563, 1.311]]}}, "run_times": ["melt and quench on a learned NEP in LAMMPS, and an anneal on PET-MAD-S 1.6, 6 runs (100 atoms): 1,089 to 1,115 s each on 4 vCPUs (AMD EPYC).", "r²SCAN+rVV10 relaxation in VASP, 6 runs (100 atoms): 415 to 1,372 s each on 16 vCPUs (AMD EPYC, Intel Xeon).", "r²SCAN response to a field in VASP, 4 runs (100 atoms): 1,643 to 2,824 s each on 16 vCPUs (AMD EPYC, Intel Xeon).", "r²SCAN+rVV10 force constants in VASP, 4 runs (100 atoms): 646 to 887 s each on 16 vCPUs (AMD EPYC).", "r²SCAN+rVV10 elastic constants in VASP, 6 runs (100 atoms): 925 to 1,390 s each on 16 vCPUs (AMD EPYC, Intel Xeon).", "HSE06 levels in VASP, 4 runs (100 atoms): 171 to 228 s each on 16 vCPUs (AMD EPYC, Intel Xeon).", "r²SCAN optical spectrum in VASP, 4 runs (100 atoms): 361 to 761 s each on 16 vCPUs (AMD EPYC)."]}